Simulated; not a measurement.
{"property": "binding of a point defect to a dislocation", "host": "AlSb", "host_structure": "zinc-blende", "dislocation": "90° Shockley partial", "burgers_vector": "1/6⟨112⟩, 2.52 Å long", "line": "⟨110⟩", "glide_plane": "{111}", "core": "Sb core", "form": "glide set, with the double-period reconstruction", "defect": "interstitial Zn", "series": ["Interstitials at the 90° Shockley partial (Sb core; double period) in AlSb, by defect", "Interstitial Zn at the dislocations of AlSb, by dislocation"], "definition": "The defect's energy in the perfect crystal less that at its best place found at the core, each over the same cell without it, so that a positive value means attraction. The defect is defined by the atoms added and removed, and may take any shape. The main value has the Fermi level 40% of the way up each method's own gap, which is about as near to the middle as the clean cores stay neutral in both r²SCAN and HSE06, and on each side the charge that HSE06 makes stable there, among those found. The cores' own bands keep their filling.", "cell": "A periodic cell of 576 atoms, 17.5 Å long along the line, has two straight dislocations of opposite sign, joined by a ribbon of intrinsic stacking fault. Each lies 21 Å from the nearest other, and the cell was strained to cancel its mean stress, except along the line. The two cores are chemically unlike, and can carry opposite charges, which shifts each one's electrostatic potential. One dislocation takes the defect.", "method": "Plane-wave PAW DFT in our DFT code, at 0 K, with no vibrations or spin–orbit coupling. Every run has a cutoff of 330 eV (the middle of its fade, and below the program's default for many elements), with our DFT code's larger frozen core for Sb, and Gaussian smearing of 0.01 eV. r²SCAN relaxed the structures, at its own lattice. The values in HSE06 and a dielectric-dependent r²SCAN hybrid (9.7% exact exchange, which is 1/ε∞ in r²SCAN) are single points on those. Each supercell's energy follows our DFT code's search for lower electronic states, magnetic ones included. The reference is a perfect supercell of 576 atoms with the same length along the line. Forces are under 0.02 eV/Å, at the k-point (¼, ¼, ¼). Charged cells have Kumagai and Oba's correction, with r²SCAN's static permittivity (a mean of 11.6), and the two cells are aligned by the potential at the atoms farthest from the cores. A charge counts only where our own test finds its carriers bound to the defect, and not spread through the cell or along a core. A carrier that only a hybrid's own relaxation would trap is missed.", "search": "At the core the learned potential PET-MAD made 96 relaxations, from unlike hollows and other places and from random leaps. At each charge of the main search another learned potential relaxed 76 starts. In 256 more in all, the interstitial had changed places with a near atom. DFT relaxed 49 structures: the lowest of those, and at other charges its own lowest and some with a bond opened, and some for their likeness to the crystal's best, and some from forms that were found for like defects or in other cells. The perfect crystal was searched likewise, with 19 in DFT.", "known_errors": "This kind of calculation missed its small check against measurements. In Si, r²SCAN binds neutral O 44% and neutral B 90% more strongly than measured, and neutral Au 53% more weakly, though measurements average over sites. A weaker check of sites, mostly against images of nitride alloys, passed with 9 of 10: in eight cases in GaN, AlN and diamond (four from one experiment) r²SCAN puts the solute on the observed side of the core, as its size alone would, and in GaN it picks the dislocation that gathers more Al, but not the one that gathers more Mg. Binding energies in other hosts, and the charge levels, are unchecked. In 15 repeats, a cell with 1.8 times the atoms changed r²SCAN's binding by 0.025 eV (3%) on average, and by up to 0.08 eV (20%) for a charged dopant in GaAs. In 5, a longer line changed it by 0.016 eV (1%) on average. In 29 random cases, two searches from different seeds, one twice as wide and neither with exchanges of atoms, gave main values within 0.05 eV in 25. For a vacancy and an interstitial in SiC they differed by 0.6 and 0.7 eV (19 and 66%). In 6 cases the energy at some charge differed by over 0.1 eV, so the other charges and the levels are less sure. On 67 bindings in 14 semiconductors, r²SCAN in VASP differed by 0.024 eV (2%) on average, and at most by 0.18 eV (43%), for Cu in InP. That leaves out five in which VASP ended in another spin state, and those in which it gave no value. In 58 tests of r²SCAN, PBEsol and RPBE on small cells, these settings gave forces within 0.5% of those at 600 eV with the default cores.", "doubts": ["A charged defect's binding here includes the electrostatic potential of a charged line, which depends on the distance to the other core, and in a real crystal on its screening.", "Some of these results are doubtful; see the notes after them."], "charge": {"at_the_core": -2, "in_the_perfect_crystal": 0}, "binding_energy_eV": {"r²SCAN": 1.56, "HSE06": 1.4, "dielectric-dependent r²SCAN hybrid": 1.59}, "agreement": "All find attraction. They span 0.19 eV, or 13% of their mean size.", "by_charge": {"+2": {"r²SCAN at the core": "4 Sb + 6 Al at 2.71–3.29 Å, 0.0 μB, and metastable, as freeing carriers to a band gains 0.60 eV", "r²SCAN in the perfect crystal": "4 Sb + 6 Al at 2.72–3.17 Å, 0.0 μB"}, "+1": {"r²SCAN at the core": "4 Sb + 6 Al at 2.75–3.19 Å, 1.0 μB, and metastable, as freeing carriers to a band gains 0.81 eV", "r²SCAN in the perfect crystal": "4 Al + 6 Sb at 2.75–3.12 Å, 1.0 μB"}, "0": {"r²SCAN at the core": "2 Sb + 1 Al at 2.47–2.65 Å, 0.0 μB", "r²SCAN in the perfect crystal": "4 Al + 6 Sb at 2.69–3.15 Å, 0.0 μB", "binding_eV": {"r²SCAN": 0.93, "HSE06": 0.95}}, "−1": {"r²SCAN at the core": "3 Sb + 1 Al at 2.50–2.82 Å, 1.0 μB", "r²SCAN in the perfect crystal": "leaves electrons in a band"}, "−2": {"r²SCAN at the core": "1 Al + 2 Sb at 2.37–2.61 Å, 0.0 μB", "r²SCAN in the perfect crystal": "leaves electrons in a band"}, "−3": {"r²SCAN at the core": "3 Sb + 1 Al at 2.49–2.79 Å, 1.0 μB, but not stable while the clean core is neutral, so the core itself may hold these carriers", "r²SCAN in the perfect crystal": "not calculated"}}, "charge_levels": {"about": "Transitions between the charges that count, in eV above the perfect crystal's valence edge, so with no shallow, hydrogen-like ones. HSE06 has only the charges that r²SCAN makes stable, or nearly so, in or near its gap, at the core or in the crystal. The core's are given only within the window in which the clean core stays neutral, as judged by the clean array's bands and by opening a bond to trap two carriers. Here it's narrowed by a deeper trap, which separate runs found by relaxing a guest's charged form without the guest.", "r²SCAN": {"crystal's_gap": 1.52, "in_the_perfect_crystal": {"+2/+1": 0.16, "+1/0": 0.37}, "window": [0.31, 0.63], "at_the_core": "none found", "binding_eV_with_the_Fermi_level_at_the_window's_ends": [0.91, 1.61]}, "HSE06": {"crystal's_gap": 1.79, "in_the_perfect_crystal": {"+2/+1": 0.38, "+1/0": 0.61}, "window": [0.31, 0.85], "at_the_core": {"0/−2": 0.5}, "binding_eV_with_the_Fermi_level_at_the_window's_ends": [0.59, 1.66]}}, "by_place": {"about": "r²SCAN's binding at each unlike place that it relaxed, with the charge +2 there and in the perfect crystal. It leaves out 8 where the defect didn't hold that charge or the other dislocation changed, which may be lower.", "columns": ["x from the core's middle (Å)", "y", "the clean site's volume (% over the crystal's)", "nearest atoms", "binding (eV)"], "rows": [[-3.6, 5.8, 2.2, "4 Sb + 6 Al at 2.71–3.29 Å", -0.2], [-1.0, -5.2, -3.2, "4 Sb + 5 Al at 2.66–3.18 Å", -0.24]]}, "structures_in_r²SCAN": {"about": "Of the main states. Atoms are given in Å from the guest, with z along the line, and at the core y normal to {111}. The crystal's nearest neighbours are 2.68 Å apart. An interstitial's clean site is the six nearest atoms of the clean cell. A Löwdin charge depends on its basis, and suits only a comparison of the two places.", "clean_core": {"period_ang": 8.74, "in_8.74_ang_of_line": {"rings_of_3_4_5_or_7_atoms": {"5": 4, "7": 8}, "atoms_without_their_four_usual_neighbours": {"Sb bonded to 3 Al and 1 Sb": 4}}, "shortest_and_longest_bonds_ang": {"Al–Sb": [2.61, 2.79], "Sb–Sb": [2.9, 2.9]}, "least_and_greatest_bond_angle_deg": [95, 133]}, "at_the_core": {"ang_from_the_core's_middle": 1.6, "side": "level with its middle", "clean_site's_Voronoi_volume_percent_over_the_crystal's": 4.0, "electron's_potential_energy_at_the_clean_site_over_the_far_atoms'_eV": -0.57, "nearest_atoms": "1 Al + 2 Sb at 2.37–2.61 Å", "host_atoms_that_moved_over_0.3_bonds": 4, "Lowdin_charge_e": 1.09, "moment_added_to_the_cell_muB": 0.0, "charge_correction_eV": 0.23, "atoms": ["Zn 0.00 0.00 0.00", "Al -2.13 0.88 0.56", "Sb 2.50 -0.21 0.13", "Sb -0.39 -0.23 -2.57", "Sb -1.93 -0.19 2.99", "Sb -0.03 -3.60 0.15", "Al -1.07 -2.79 -2.19", "Sb -1.38 3.47 0.11", "Al 2.52 -2.85 0.11", "Al -1.33 -2.78 2.37", "Al 3.38 0.84 -2.12", "Al 3.43 0.92 2.28", "Al 1.30 4.26 0.08", "Sb -4.56 -0.07 0.03", "Sb 2.08 -0.33 -4.11"]}, "in_the_perfect_crystal": {"nearest_atoms": "4 Al + 6 Sb at 2.69–3.15 Å", "host_atoms_that_moved_over_0.3_bonds": 0, "Lowdin_charge_e": 0.83, "moment_added_to_the_cell_muB": 0.0, "relaxation_volume_from_the_cell's_pressure_ang3": 11.1, "atoms": ["Zn 0.00 0.00 0.00", "Al -2.54 -0.89 0.00", "Al 1.27 -0.90 2.20", "Al 0.00 2.70 0.00", "Al 1.27 -0.90 -2.21", "Sb 2.56 -1.81 0.00", "Sb -1.28 -1.81 -2.22", "Sb 1.28 1.82 -2.22", "Sb 1.28 1.82 2.22", "Sb -1.28 -1.81 2.22", "Sb -2.57 1.82 0.00"]}}, "notes_on_the_results": {"doubts": ["Atoms over two bonds from the defect moved by up to 1.4 Å, so the core has shifted or been rebuilt, and the value holds for one defect in each 17 Å of line."]}, "run_times": ["r²SCAN relaxation of the host alone in the dipole's cell, with a search for lower electronic states, in our DFT code (576 atoms): 659 s on 32 vCPUs (AMD EPYC).", "a search of a defect's sites and shapes, with the learned potential PET-MAD, 2 runs (576 atoms): 280 to 362 s each on 16 vCPUs (AMD EPYC, Intel Xeon).", "r²SCAN relaxation of the defect in the dipole's cell, with a search for lower electronic states, in our DFT code, 49 runs (577 atoms): 37 to 258 s each on one H100.", "relaxations with a learned potential, and not DFT, 18 runs (577 atoms): 4 to 28 s each on one shared H100.", "r²SCAN relaxation of the host after the guest has left, in the dipole's cell, with a search for lower electronic states, in our DFT code, 7 runs (576 atoms): 38 to 90 s each on one H100.", "HSE06 single point of the defect in the dipole's cell, with a search for lower electronic states, in our DFT code, 5 runs (577 atoms): 65 to 73 s each on one H100.", "HSE06 single point of the host alone in the dipole's cell, with a search for lower electronic states, in our DFT code (576 atoms): 63 s on one H100.", "r²SCAN relaxation of carriers that the clean core traps, in the dipole's cell, with a search for lower electronic states, in our DFT code, 2 runs (576 atoms): 58 to 95 s each on one H100.", "HSE06 single point of carriers that the clean core traps, in the dipole's cell, with a search for lower electronic states, in our DFT code (576 atoms): 68 s on one H100.", "dielectric-dependent r²SCAN hybrid single point of the defect in the dipole's cell, with a search for lower electronic states, in our DFT code (577 atoms): 94 s on one H100.", "dielectric-dependent r²SCAN hybrid single point of the host alone in the dipole's cell, with a search for lower electronic states, in our DFT code (576 atoms): 90 s on one H100.", "r²SCAN relaxation of the host alone in the perfect supercell, with a search for lower electronic states, in our DFT code (576 atoms): 31 s on one H100.", "r²SCAN relaxation of the defect in the perfect supercell, with a search for lower electronic states, in our DFT code, 19 runs (577 atoms): 35 to 204 s each on one H100.", "HSE06 single point of the defect in the perfect supercell, with a search for lower electronic states, in our DFT code, 3 runs (577 atoms): 62 to 63 s each on one H100.", "HSE06 single point of the host alone in the perfect supercell, with a search for lower electronic states, in our DFT code (576 atoms): 67 s on one H100.", "dielectric-dependent r²SCAN hybrid single point of the defect in the perfect supercell, with a search for lower electronic states, in our DFT code (577 atoms): 94 s on one H100.", "dielectric-dependent r²SCAN hybrid single point of the host alone in the perfect supercell, with a search for lower electronic states, in our DFT code (576 atoms): 93 s on one H100."]}